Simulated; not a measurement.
{"formula": "ScCoRhGa", "space_group": "F-43m", "property": "orbital make-up of the electronic states", "method": {"name": "r²SCAN, with Löwdin's projections of the states", "program": "our DFT code", "known_error": "In our tests on 61 crystals, our DFT code and VASP agreed within 0.05 eV on a centre and 1 point on a share nine times in ten, but another choice of orbitals often changes a share by 10 to 60% of itself, and typically moves a centre by 0.1 eV, or by 0.3 for an early metal's d and 0.7 for a metal's p."}, "notes": ["Our DFT code projects the states on free atoms' orbitals, made orthogonal by Löwdin's method, and our own script averages over energy, so counts and shares are approximate.", "A shell's centre is the mean energy of the middle 80% of its filled states, over all its element's atoms, and its marks are the means around their 10% and 90% points. Its count includes its share of the bonds, so a formally empty shell has one too.", "Energies are from the Fermi level, and states are counted down to −12 eV, or −17 for Sc 3d, Ga 4s and Ga 4p. A shell may have gaps between its marks, so its centre is a mean and needn't be a level. Weight in a distant band can pull a mark far out, and the centre too.", "Densities of states are of both spins, and are converged to about 5%, except beside narrow peaks and in dips. Those at the Fermi level are averaged over about 0.1 eV, so beside a steep edge they take in its tail.", "The rest of the states lies in shells that aren't named, such as most elements' outer s, or in no orbital, as between the atoms. Most metals' empty p shells aren't projected on, so their neighbours' counts and shares take in part of that weight.", "The d shell of Sc is wide enough to take in part of the neighbours' states, so its weight in the filled states and at the Fermi level can be too high.", "The remaining notes are on the crystal's structure and ground state.", "r²SCAN puts the magnetic metals Cr, Fe and Co too low in energy beside many of their compounds, so one that has been made can seem unstable, most of all where that element is among its competing phases.", "r²SCAN can give a metal moments that are too large, or that the real one lacks, and can choose the wrong order."], "caution": "The crystal's structure or ground state is in some doubt; see the notes after the results.", "structure": {"cell": {"a": 6.092}, "sites": [["Sc", "4a", 0, 0, 0], ["Co", "4c", 0.25, 0.25, 0.25], ["Rh", "4d", 0.75, 0.75, 0.75], ["Ga", "4b", 0.5, 0.5, 0.5]], "relaxed_in": "r²SCAN", "starting_structure": "a calculated one from the Open Quantum Materials Database"}, "values": {"filled_shells": {"Sc 3d": {"electrons_per_atom": 1.9, "centre_eV": -2.41, "lower_mark_eV": -5.5, "upper_mark_eV": -0.5}, "Co 3d": {"electrons_per_atom": 7.9, "centre_eV": -1.61, "lower_mark_eV": -3.2, "upper_mark_eV": -0.7}, "Rh 4d": {"electrons_per_atom": 8.4, "centre_eV": -2.76, "lower_mark_eV": -4.3, "upper_mark_eV": -1.3}, "Ga 4s": {"electrons_per_atom": 1.2, "centre_eV": -7.17, "lower_mark_eV": -8.4, "upper_mark_eV": -2.4}, "Ga 4p": {"electrons_per_atom": 2.5, "centre_eV": -3.21, "lower_mark_eV": -5.1, "upper_mark_eV": -0.7}}, "states_at_the_fermi_level_per_eV_per_atom": 0.25, "mean_states_per_eV_per_atom_in_ranges_from_the_fermi_level": {"−1.5 to 0 eV": 1.09, "−0.3 to 0 eV": 0.22, "0 to 0.3 eV": 0.26, "0 to 1.5 eV": 0.43}, "shares_at_the_fermi_level_percent": {"Co 3d": 25, "Sc 3d": 23, "Ga 4p": 21, "Rh 4d": 20, "Ga 4s": 1, "the rest": 10}, "states_at_the_fermi_level_per_eV_per_atom_of_its_element": {"Sc 3d": 0.22, "Co 3d": 0.25, "Rh 4d": 0.19, "Ga 4s": 0.01, "Ga 4p": 0.21}}, "ground_state": {"method": "r²SCAN", "program": "our DFT code", "energy_above_hull_meV_per_atom": 47, "magnetic_order": "antiferromagnetic"}, "notes_on_the_results": {"notes": ["Within 1.5 eV of the Fermi level the density of states, per eV and atom and averaged over about 0.1 eV, is highest (1.86) at −1.05 eV. It stays above half of that from −2.03 to −0.48 eV, which reaches beyond those 1.5 eV. Within 1.5 eV of the Fermi level it is lowest (0.19) at −0.10 eV.", "The remaining notes are on the crystal's structure and ground state.", "In its magnetic order, a distortion strains the crystal by up to 0.4%, which is averaged out in the structure that is given."]}, "run_times": {"this_property": ["Our DFT code, r²SCAN single point with density of states, 2 runs (16 atoms, 7×7×7 k-mesh, 12×12×12 k-mesh for the density of states, spin-polarised): 3.0 to 4.4 min each on 16 vCPUs (AMD EPYC)."]}}